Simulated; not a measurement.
{"formula": "Rh", "space_group": "P6_3/mmc", "property": "orbital make-up of the electronic states", "method": {"name": "r²SCAN, with Löwdin's projections of the states", "program": "our DFT code", "known_error": "In our tests on 61 crystals, our DFT code and VASP agreed within 0.05 eV on a centre and 1 point on a share nine times in ten, but another choice of orbitals often changes a share by 10 to 60% of itself, and typically moves a centre by 0.1 eV, or by 0.3 for an early metal's d and 0.7 for a metal's p."}, "notes": ["Our DFT code projects the states on free atoms' orbitals, made orthogonal by Löwdin's method, and our own script averages over energy, so counts and shares are approximate.", "A shell's centre is the mean energy of the middle 80% of its filled states, over all its element's atoms, and its marks are the means around their 10% and 90% points. Its count includes its share of the bonds, so a formally empty shell has one too.", "Energies are from the Fermi level, and states are counted down to −12 eV. A shell may have gaps between its marks, so its centre is a mean and needn't be a level. Weight in a distant band can pull a mark far out, and the centre too.", "Densities of states are of both spins, and are converged to about 5%, except beside narrow peaks and in dips. Those at the Fermi level are averaged over about 0.1 eV, so beside a steep edge they take in its tail.", "The rest of the states lies in shells that aren't named, such as most elements' outer s, or in no orbital, as between the atoms. Most metals' empty p shells aren't projected on, so their neighbours' counts and shares take in part of that weight."], "caution": "The crystal's structure or ground state is in some doubt; see the notes after the results.", "values": {"filled_shells": {"Rh 4d": {"electrons_per_atom": 8.1, "centre_eV": -3.23, "lower_mark_eV": -5.6, "upper_mark_eV": -0.7}}, "states_at_the_fermi_level_per_eV_per_atom": 1.57, "mean_states_per_eV_per_atom_in_ranges_from_the_fermi_level": {"−1.5 to 0 eV": 1.12, "−0.3 to 0 eV": 1.42, "0 to 0.3 eV": 1.93, "0 to 1.5 eV": 1.08}, "shares_at_the_fermi_level_percent": {"Rh 4d": 97, "the rest": 3}, "states_at_the_fermi_level_per_eV_per_atom_of_its_element": {"Rh 4d": 1.52}}, "structure": {"cell": {"a": 2.701, "c": 4.356}, "sites": [["Rh", "2c", "1/3", "2/3", 0.25]], "relaxed_in": "r²SCAN", "starting_structure": "a calculated one from the Alexandria database"}, "ground_state": {"method": "r²SCAN", "program": "our DFT code", "energy_above_hull_meV_per_atom": 46, "magnetic_order": "none"}, "notes_on_the_results": {"notes": ["Within 1.5 eV of the Fermi level the density of states, per eV and atom and averaged over about 0.1 eV, is highest (2.32) at +0.40 eV. It stays above half of that from −0.38 to +0.68 eV. Within 1.5 eV of the Fermi level it is lowest (0.22) at +1.25 eV.", "The remaining notes are on the crystal's structure and ground state.", "Another structure of this formula, a measured one (COD 9008482) in space group Fm-3m, lies 46 meV per atom below the crystal."]}, "run_times": {"this_property": ["Our DFT code, r²SCAN single point with density of states (2 atoms, 1,800 k-points, 11,760-point k-mesh for the density of states): 6 s on 4 vCPUs (AMD EPYC)."]}}